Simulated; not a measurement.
{"formula": "Sr2Pd3AuSb4", "space_group": "P-4m2", "property": "relaxed structure and formation energy", "method": {"name": "r²SCAN", "program": "dft", "known_error": "On compounds other than oxides and halides in our tests, it missed measured formation enthalpies by 0.06 eV per atom and volumes by 1.6% on average. Its competing phases and elements may have used any of our builds. Put on one zero, their energies agreed within 0.13 meV per atom in nine of ten, but about one magnetic run in fifty ended in another state."}, "notes": ["A learned potential took the relaxation's first steps, and DFT finished it. No distortion of lower symmetry was looked for, except any that an order of spins or orbitals brings, so the crystal may be unstable against one.", "The values with spin–orbit coupling rest on a further run, with no atom moved. All the others leave it out.", "The hull is built from a list of measured and predicted phases of these elements, in the same method. Most of those were relaxed by a learned potential and then loosely by DFT, which in a few left the potential's cell as it was.", "In our tests the cohesive energies of 22 transition metals missed by 0.4 eV per atom on average, and a compound carries its elements' errors in proportion.", "The states at the Fermi level are averaged over about 0.1 eV.", "A label such as Pd1 counts that element's sites, in the structure's order.", "The formation energy is relative to fcc Sr (ferromagnetic in r²SCAN, unlike the real metal; the moments lower that metal by about 8 meV per Sr atom), fcc Pd (ferromagnetic in r²SCAN, unlike the real metal; the moments lower that metal by about 10 meV per Pd atom), fcc Au and rhombohedral Sb.", "Our list of phases has no other structure of this formula, so none was compared."], "structure": {"cell": {"a": 4.698, "c": 10.849}, "sites": [["Sr", "2g", 0, 0.5, 0.2432], ["Pd", "1a", 0, 0, 0], ["Pd", "2g", 0, 0.5, 0.6239], ["Au", "1b", 0.5, 0.5, 0], ["Sb", "1c", 0.5, 0.5, 0.5], ["Sb", "1d", 0, 0, 0.5], ["Sb", "2g", 0, 0.5, 0.8665]], "relaxed_in": "r²SCAN", "before_relaxation": {"source": "a calculated one from the Alexandria database", "space_group": "P-4m2", "cell": {"a": 4.729, "c": 10.94}, "sites": [["Sr", "2g", 0, 0.5, 0.2421], ["Pd", "1a", 0, 0, 0], ["Pd", "2g", 0, 0.5, 0.6247], ["Au", "1b", 0.5, 0.5, 0], ["Sb", "1c", 0.5, 0.5, 0.5], ["Sb", "1d", 0, 0, 0.5], ["Sb", "2g", 0, 0.5, 0.8662]]}}, "values": {"formation_energy_eV_per_atom": -0.775, "energy_above_hull_meV_per_atom": 31, "cohesive_energy_eV_per_atom": 3.72, "band_gap_eV": 0.0, "states_at_fermi_level_per_eV_per_atom": 0.36, "unenhanced_sommerfeld_coefficient_mJ_per_K2_per_mol_of_atoms": 0.85, "density_g_per_cm3": 8.17, "volume_Å3_per_atom": 23.94, "magnetic_order": "none", "formation_energy_with_spin_orbit_eV_per_atom": -0.772, "band_gap_with_spin_orbit_eV": 0.0, "states_at_fermi_level_with_spin_orbit_per_eV_per_atom": 0.36, "dimensions_of_bonding": 3, "is_polar": false, "nearest_neighbours_Å": {"Pd–Sb": 2.63, "Au–Sb": 2.76, "Sr–Sb": 3.53}, "neighbours": {"Sr": "8 Sb (4 at 3.53 and 4 at 3.64 Å), 6 Pd (2 at 3.53 and 4 at 3.62 Å) and 2 Au at 3.53 Å [1 more Sb at 4.09 Å]", "Pd1": "4 Sb at 2.76 Å, 4 Au at 3.32 Å and 4 Sr at 3.53 Å", "Pd2": "5 Sb (1 at 2.63 and 4 at 2.71 Å) and 4 Sr at 3.62 Å", "Au": "4 Sb at 2.76 Å, 4 Pd at 3.32 Å and 4 Sr at 3.53 Å", "Sb1 and Sb2": "4 Pd at 2.71 Å, 4 Sb at 3.32 Å and 4 Sr at 3.64 Å [distorted cuboctahedron]", "Sb3": "3 Pd (1 at 2.63 and 2 at 2.76 Å), 2 Au at 2.76 Å and 4 Sr at 3.53 Å [1 more Sr at 4.09 Å]"}, "lowest_mixture_of_other_formulas": [{"formula": "SrPd2Sb2", "space_group": "P4/nmm", "share_of_atoms": 0.5, "formation_energy_eV_per_atom": -0.828, "structure_is_from": "the Materials Project"}, {"formula": "SrAuSb", "space_group": "P6_3/mmc", "share_of_atoms": 0.3, "formation_energy_eV_per_atom": -1.019}, {"formula": "PdSb", "space_group": "P6_3/mmc", "share_of_atoms": 0.2, "formation_energy_eV_per_atom": -0.429, "structure_is_from": "the Materials Project"}], "energy_above_that_mixture_meV_per_atom": 31}, "notes_on_the_results": {"notes": ["No lower state came from starting with parallel spins."]}, "run_times": {"relaxation_and_ground_state": ["The learned potential PET-MAD, first guess at the structure, which DFT may not use (10 atoms): 15 s on 4 vCPUs (AMD EPYC).", "r²SCAN single point, 5 runs (10 atoms): from 12 s (128 k-points, light settings) to 25 s (384 k-points) on 4 vCPUs (AMD EPYC), summing to 95 s.", "r²SCAN relaxation (10 atoms, 192 k-points, 5 steps): 13 s on 16 vCPUs (AMD EPYC).", "r²SCAN single point with band energies (10 atoms, 196 k-points, bands at 111 k-points): 18 s on 16 vCPUs (AMD EPYC).", "r²SCAN single point with density of states (10 atoms, 72 k-points, 576-point k-mesh for the density of states): 38 s on 4 vCPUs (AMD EPYC).", "r²SCAN+SOC single point with density of states (10 atoms, 72 k-points, 576-point k-mesh for the density of states): 20 s on 16 vCPUs (AMD EPYC).", "Together these used 23 vCPU-minutes."]}}